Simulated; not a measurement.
{"formula": "AgBiS2", "space_group": "R-3m", "property": "band gap under pressure", "method": {"name": "r²SCAN+rVV10, from cells of slightly less and more volume with the shape and atoms relaxed, at 0 K", "program": "dft", "known_error": "In our tests of r²SCAN on nine mostly stiff crystals without moments, the gap's dE/d ln V was on average 1.0 eV from the measured one and its dE/dP 7 meV per GPa, though a soft crystal's error per GPa can be many times that."}, "notes": ["The slopes leave out spin–orbit coupling, which can change them.", "The remaining notes are on the crystal's structure and ground state.", "A crystal with this formula and space group has been made, but this one began from another, predicted structure, and needn't have the same arrangement of atoms.", "r²SCAN+rVV10 puts Cu's and Ag's filled d levels too high, so such a compound's gap is typically 0.6 to 1.1 eV too narrow, and can close.", "With spin–orbit coupling a gap in r²SCAN+rVV10 is usually too narrow, so it needn't be nearer the real one than the gap without."], "caution": "Some of these results are doubtful; see the notes after them.", "structure": {"cell": {"a": 4.104, "c": 23.031}, "sites": [["Ag", "3a", 0, 0, 0], ["Bi", "3b", 0, 0, 0.5], ["S", "6c", 0, 0, 0.1012]], "relaxed_in": "r²SCAN+rVV10", "starting_structure": "a calculated one from the Alexandria database"}, "values": {"gap_slope_with_pressure_meV_per_GPa": 100, "gap_slope_with_log_volume_eV": -4.36, "least_direct_gap_slope_with_log_volume_eV": 0.79, "hydrostatic_bulk_modulus_GPa": 43.4}, "ground_state": {"method": "r²SCAN+rVV10", "program": "dft", "energy_above_hull_meV_per_atom": 101, "band_gap_eV": 1.51, "band_gap_with_spin_orbit_eV": 0.95, "magnetic_order": "none"}, "notes_on_the_results": {"notes": ["With 2% less and more volume (steps of 0.02 in ln V), and the shape and atoms relaxed, the pressure changes by +0.89 and −0.84 GPa, which is a bulk modulus of 43.4 GPa. Each 1% of volume changes a by 0.53% and c by −0.05%.", "The r²SCAN+rVV10 gap changes by +90 meV when squeezed and by −84 meV when stretched, so dE/d ln V is −4.36 eV and dE/dP is 100.5 meV per GPa.", "The least direct gap changes by −18 meV when squeezed and by +13 meV when stretched, so its dE/d ln V is 0.79 eV and its dE/dP is −18.1 meV per GPa.", "In this method a strain lowers the structure's energy, so it is mechanically unstable, and these results are for it with its symmetry kept.", "A slope of under 1 eV in the volume is within the method's error, so even its sign is unsure.", "The remaining notes are on the crystal's structure and ground state.", "The crystal lies 101 meV per atom above another structure of this formula, one from our own calculations in space group P3_121."]}, "run_times": {"this_property": ["r²SCAN+rVV10 relaxation in a fixed cell, 5 runs (4 atoms, 392 k-points): from 10 s (1 step) to 17 s (3 steps) on 4 vCPUs (Intel Xeon), summing to 65 s.", "r²SCAN+rVV10 single point with band energies, 3 runs (4 atoms, 100 k-points, bands at 42 k-points): 9 to 10 s each on 4 vCPUs (Intel Xeon), summing to 29 s.", "Together these used 6.3 vCPU-minutes."]}}